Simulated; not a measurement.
{"formula": "YAgSnS3", "space_group": "Pnma", "property": "relaxed structure and formation energy", "method": {"name": "r²SCAN", "program": "dft", "known_error": "On compounds other than oxides and halides in our tests, it missed measured formation enthalpies by 0.06 eV per atom and volumes by 1.6% on average. Its competing phases and elements may have used any of our builds. Put on one zero, their energies agreed within 0.13 meV per atom in nine of ten, but about one magnetic run in fifty ended in another state."}, "notes": ["A learned potential took the relaxation's first steps, and DFT finished it. No distortion of lower symmetry was looked for, except any that an order of spins or orbitals brings, so the crystal may be unstable against one.", "The values with spin–orbit coupling rest on a further run, with no atom moved. All the others leave it out.", "The hull is built from a list of measured and predicted phases of these elements, in the same method. Most of those were relaxed by a learned potential and then loosely by DFT, which in a few left the potential's cell as it was.", "In our tests the cohesive energies of 22 transition metals missed by 0.4 eV per atom on average, and a compound carries its elements' errors in proportion.", "A label such as S1 counts that element's sites, in the structure's order.", "The formation energy is relative to fcc Ag, hcp Y (ferromagnetic in r²SCAN, unlike the real metal; the moments lower that metal by about 40 meV per Y atom), grey Sn and orthorhombic S₈.", "Our list of phases has no other structure of this formula, so none was compared.", "r²SCAN puts Cu's and Ag's filled d levels too high, so such a compound's gap is typically 0.6 to 1.1 eV too narrow, and can close."], "values": {"formation_energy_eV_per_atom": -1.159, "energy_above_hull_meV_per_atom": 49, "cohesive_energy_eV_per_atom": 4.35, "band_gap_eV": 1.39, "gap_is_direct": false, "least_direct_gap_eV": 1.41, "density_g_per_cm3": 4.73, "volume_Å3_per_atom": 24.11, "magnetic_order": "none", "formation_energy_with_spin_orbit_eV_per_atom": -1.156, "band_gap_with_spin_orbit_eV": 1.38, "least_direct_gap_with_spin_orbit_eV": 1.4, "dimensions_of_bonding": 3, "is_polar": false, "nearest_neighbours_Å": {"Ag–S": 2.42, "Sn–S": 2.56, "Y–S": 2.72}, "neighbours": {"Ag": "4 S (1 at 2.42, 1 at 2.43 and 2 at 3.15 Å, the nearest two 169° apart) and 2 Sn at 3.09 Å [AgS₄, all to one side, with angles of 77, 80, 91 and 169°]", "Y": "7 S (6 at 2.72 to 2.88 and 1 at 3.63 Å)", "Sn": "3 S (1 at 2.56 and 2 at 2.63 Å) and 2 Ag at 3.09 Å [SnS₃, with angles of 92 and 96°]", "S1": "1 Ag at 2.42 Å, 1 Sn at 2.56 Å and 2 Y at 2.76 Å", "S2": "2 Sn at 2.63 Å, 2 Y at 2.88 and 3.63 Å and 2 Ag at 3.15 Å", "S3": "1 Ag at 2.43 Å and 3 Y (2 at 2.72 and 1 at 2.74 Å)"}, "shortest_distances_of_other_pairs_Å": {"Ag–Ag": 3.92, "Y–Y": 3.92, "Sn–Sn": 3.92}, "lowest_mixture_of_other_formulas": [{"formula": "Sn2S3", "space_group": "Pnma", "share_of_atoms": 0.417, "formation_energy_eV_per_atom": -0.491, "structure_is_from": "the Materials Project"}, {"formula": "Y2S3", "space_group": "Ia-3", "share_of_atoms": 0.417, "formation_energy_eV_per_atom": -2.408, "structure_is_by_analogy": true}, {"formula": "Ag", "share_of_atoms": 0.167}], "energy_above_that_mixture_meV_per_atom": 49}, "structure": {"cell": {"a": 11.89, "b": 3.917, "c": 12.426}, "sites": [["Ag", "4c", 0.1962, 0.25, 0.1043], ["Y", "4c", 0.4881, 0.25, 0.8498], ["Sn", "4c", 0.3314, 0.25, 0.4135], ["S", "4c", 0.0153, 0.25, 0.1938], ["S", "4c", 0.252, 0.25, 0.7967], ["S", "4c", 0.3926, 0.25, 0.05]], "relaxed_in": "r²SCAN", "before_relaxation": {"source": "a calculated one from the Open Quantum Materials Database", "space_group": "Pnma", "cell": {"a": 11.916, "b": 3.959, "c": 12.395}, "sites": [["Ag", "4c", 0.1978, 0.25, 0.108], ["Y", "4c", 0.4874, 0.25, 0.8484], ["Sn", "4c", 0.3284, 0.25, 0.4173], ["S", "4c", 0.0139, 0.25, 0.1926], ["S", "4c", 0.254, 0.25, 0.7973], ["S", "4c", 0.3939, 0.25, 0.0507]]}}, "notes_on_the_results": {"notes": ["Through its 4 S, Ag shares edges with 4 Y and 1 Sn, and corners with 2 Ag (Ag–S–Ag 77°), 1 Y and 3 Sn. Through its 7 S, Y shares edges with 4 Ag, 4 Y and 2 Sn, and corners with 1 Ag, 2 Y and 2 Sn. Through its 3 S, Sn shares edges with 1 Ag and 2 Y, and corners with 3 Ag, 2 Y and 2 Sn (Sn–S–Sn 96°).", "The Y₂S₃ in the mixture lies 9 meV per atom below a measured form, which is in space group P2_1/m (COD 4030479).", "No moments survive from a start with parallel spins.", "The band gap is indirect, from a point near k = (0.22, 0, 0) to Γ. At their nearest, the two edges' k-points lie 0.12 Å⁻¹ apart. The least direct gap lies at Γ. Here k is in the reciprocal axes of the conventional cell."]}, "run_times": {"relaxation_and_ground_state": ["The learned potential PET-MAD, first guess at the structure, which DFT may not use (24 atoms): 17 s on 4 vCPUs (AMD EPYC).", "r²SCAN single point, 2 runs (24 atoms): 13 s (12 k-points) and 29 s (20 k-points, spin-polarised) on 4 vCPUs (AMD EPYC).", "r²SCAN single point (24 atoms, 84 k-points): 14 s on 16 vCPUs (AMD EPYC).", "r²SCAN relaxation (24 atoms, 20 k-points, 6 steps): 14 s on 16 vCPUs (AMD EPYC).", "r²SCAN single point with band energies, 3 runs (24 atoms, 20 k-points): from 12 s (bands at 29 k-points) to 18 s (bands at 58 k-points) on 16 vCPUs (AMD EPYC), summing to 42 s.", "r²SCAN+SOC single point with band energies (24 atoms, 12 k-points, bands at 14 k-points): 30 s on 16 vCPUs (AMD EPYC).", "Together these used 31 vCPU-minutes."]}}